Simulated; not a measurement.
{"formula": "(O2)BiF6", "space_group": "P-1", "property": "band gap and magnetic moments under pressure", "method": {"name": "r²SCAN+rVV10, from cells of slightly less and more volume with the shape and atoms relaxed, at 0 K", "program": "dft", "known_error": "In our tests of r²SCAN on nine mostly stiff crystals without moments, the gap's dE/d ln V was on average 1.0 eV from the measured one and its dE/dP 7 meV per GPa, though a soft crystal's error per GPa can be many times that, and those tests say nothing of a magnet's slopes."}, "notes": ["Its molecules, chains or layers are only weakly bound to one another, so the modulus, and any slope per GPa, is rough.", "The slopes leave out spin–orbit coupling, which can change them.", "The remaining notes are on the crystal's structure and ground state.", "r²SCAN+rVV10 can choose the wrong magnetic order, or give one to a crystal that really has none."], "caution": "Some of these results are doubtful; see the notes after them.", "structure": {"cell": {"a": 5.064, "b": 6.444, "c": 7.522, "alpha": 88.91, "beta": 95.77, "gamma": 83.37}, "sites": [["Bi", "2i", 0.3233, 0.277, 0.1983], ["O", "2i", 0.0395, 0.2036, 0.6019], ["O", "2i", 0.2576, 0.174, 0.658], ["F", "2i", 0.0099, 0.3883, 0.3317], ["F", "2i", 0.1109, 0.2958, 0.9616], ["F", "2i", 0.214, -0.007, 0.25], ["F", "2i", 0.4352, 0.5597, 0.1746], ["F", "2i", 0.3419, 0.8746, 0.8786], ["F", "2i", 0.4834, 0.7493, 0.5484]], "relaxed_in": "r²SCAN+rVV10", "starting_structure": "a calculated one from the Alexandria database"}, "values": {"gap_slope_with_pressure_meV_per_GPa": 22.7, "gap_slope_with_log_volume_eV": -0.43, "least_direct_gap_slope_with_log_volume_eV": -0.43, "log_moment_slope_with_log_volume": 0.12, "hydrostatic_bulk_modulus_GPa": 18.9}, "ground_state": {"method": "r²SCAN+rVV10", "program": "dft", "energy_above_hull_meV_per_atom": 0, "band_gap_eV": 1.26, "band_gap_with_spin_orbit_eV": 1.26, "magnetic_order": "antiferromagnetic", "kind_of_order_is_decided_in_this_method": false}, "notes_on_the_results": {"notes": ["With 2% less and more volume (steps of 0.02 in ln V), and the shape and atoms relaxed, in the same magnetic order, the pressure changes by +0.41 and −0.34 GPa, which is a bulk modulus of 18.9 GPa. Each 1% of volume changes a by 0.31%, b by 0.43% and c by 0.25%, and the angles too.", "The r²SCAN+rVV10 gap changes by +9 meV when squeezed and by −8 meV when stretched, so dE/d ln V is −0.43 eV and dE/dP is 22.7 meV per GPa.", "The gap stays direct, so the least direct gap has nearly the same slope.", "The integral of the spin density's size, which is 0.13 μB per atom, changes by −0.24% when squeezed and by +0.25% when stretched, so d ln m/d ln V is 0.12.", "A slope of under 1 eV in the volume is within the method's error, so even its sign is unsure.", "The remaining notes are on the crystal's structure and ground state.", "The crystal's relaxation moved far from the starting structure.", "Started from a learned potential's guess instead, DFT relaxes the crystal into another form, with space group P-1 and 14.21 Å³ per atom, which is 4 meV per atom lower.", "Where a spin is spread over several atoms, as here, the gap in r²SCAN+rVV10 was typically about half of HSE06's in our tests."]}, "run_times": {"this_property": ["r²SCAN+rVV10 relaxation in a fixed cell, 11 runs (18 atoms, 168 k-points, spin-polarised): from 41 s (3 steps) to 2.4 min (7 steps) on 16 vCPUs, summing to 18 min.", "r²SCAN+rVV10 single point with band energies, 3 runs (18 atoms, 168 k-points, bands at 65 k-points, spin-polarised): 31 to 46 s each on 16 vCPUs (AMD EPYC), summing to 1.9 min.", "Together these used 5.2 vCPU-hours."]}}